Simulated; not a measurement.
{"formula": "UFe2Ni", "space_group": "P4/mmm", "property": "plasma frequency and Fermi velocity", "method": {"name": "r²SCAN", "program": "The DFT code and BoltzTraP2 26.3.1", "known_error": "In our tests on 28 metals, its plasma frequencies missed the measured ones by 13% in the median and were mostly too high, most of all in the magnets Fe and FeSn, at 1.7 and 2.6 times the measured."}, "notes": ["BoltzTraP2 interpolated the bands from 322 irreducible k-points. The sums over the Fermi surface are at 300 K, without spin–orbit coupling. The plasma frequency is Drude's, unscreened. All electrons are taken to have one mean free path λ, which isn't calculated. Correlations that make electrons heavier are left out.", "In reality an actinide's 5f bands are much changed by spin–orbit coupling and by correlation, which are left out, so these figures are only a rough guide wherever those bands reach the Fermi level.", "These are the figures of the magnetic order that is given, and can change much with that order.", "The remaining notes are on the crystal's structure and ground state.", "r²SCAN puts the magnetic metals Cr, Fe and Co too low in energy beside many of their compounds, so one that has been made can seem unstable, most of all where that element is among its competing phases.", "A partly filled 5f shell has several states in r²SCAN, and a calculation can end in one that is up to 0.1 eV per atom above the lowest, with another gap and another ranking of the magnetic orders. In our tests, r²SCAN's volumes for metals with moments on uranium ran from 4% too small to 7% too large.", "DFT can miss strong correlation in the 5f bands of uranium, so the real states at the Fermi level may be quite different.", "r²SCAN can give a metal moments that are too large, or that the real one lacks, and can choose the wrong order."], "caution": "The crystal's structure or ground state is in some doubt; see the notes after the results.", "structure": {"cell": {"a": 3.828, "c": 3.715}, "sites": [["U", "1a", 0, 0, 0], ["Fe", "2e", 0, 0.5, 0.5], ["Ni", "1c", 0.5, 0.5, 0]], "relaxed_in": "r²SCAN", "starting_structure": "a calculated one from the Alexandria database"}, "values": {"plasma_frequency_eV": 4.45, "rms_fermi_velocity_1e5_m_per_s": 3.5, "resistivity_times_mean_free_path_1e-16_ohm_m2": 11.0, "lowest_plasma_frequency_eV": 4.15, "highest_plasma_frequency_eV": 4.59, "resistivity_times_mean_free_path_along_best_axis_1e-16_ohm_m2": 10.3, "resistivity_times_mean_free_path_along_worst_axis_1e-16_ohm_m2": 12.6, "spin_polarisation_of_current_percent": -10}, "ground_state": {"method": "r²SCAN", "program": "dft", "energy_above_hull_meV_per_atom": 159, "magnetic_order": "ferrimagnetic"}, "notes_on_the_results": {"notes": ["The plasma frequency is 4.59 eV in the ab plane and 4.15 along c, with a root mean square of 4.45.", "The resistivity times λ is 10.3 × 10⁻¹⁶ Ω m² in the ab plane and 12.6 along c, with a harmonic mean of 11.0.", "The mean plasma frequency is 2.99 eV for the majority spin and 3.30 eV for the minority spin, which add in squares. In these sums the two spins have 0.05 and 0.79 states per eV and atom, with root-mean-square velocities of 9.24 and 2.68 × 10⁵ m/s. With one relaxation time, the current's spin polarisation is 10%, in favour of the minority spin.", "The remaining notes are on the crystal's structure and ground state.", "The ground state's moments on uranium are the spins alone, without the orbital moments that spin–orbit coupling brings. The real moments on uranium, and their order, may be quite different, and in many such metals they vanish."]}, "run_times": {"this_property": ["r²SCAN single point with band energies (4 atoms, 3,744 k-points, bands at 135 k-points, spin-polarised): 42 s on 4 vCPUs (Intel Xeon).", "r²SCAN single point with band energies, 2 runs (4 atoms, 3,744 k-points, spin-polarised): 13 s (bands at 322 k-points) and 15 s (bands at 320 k-points) on 16 vCPUs (Intel Xeon).", "BoltzTraP2, band interpolation and Boltzmann transport, 2 runs (4 atoms, 10 bands): 22 s (135 irreducible k-points) and 26 s (322 irreducible k-points) on 4 vCPUs (AMD EPYC).", "Together these used 13 vCPU-minutes."]}}